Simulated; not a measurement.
{"formula": "HfGeTe", "space_group": "P4/nmm", "property": "vacancy", "of": {"defect": "Te vacancy", "charge": 0}, "method": {"name": "r²SCAN supercell, relaxed in a fixed cell", "program": "dft", "known_error": "In 25 pure metals the vacancy's energy was 0.3 eV from the measured one on average and up to 1.1 eV off; no alloy or metallic compound was checked, and of magnetic compounds only two oxides, whose O vacancies were 0.3 and 0.9 eV too high."}, "notes": ["It is in a supercell of 48 atoms that repeats every 10.6 Å.", "Its cell was run without spin, so no moment was looked for.", "In the compound the chemical potential of Te is at most its element's, and wherever it is lower, the vacancy costs less by as much.", "The values leave out spin–orbit coupling."], "caution": "The crystal's structure or ground state is in some doubt; see the notes after the results.", "values": {"formation_energy_with_its_atom_put_in_its_element_eV": 3.42, "the_same_with_no_atom_moved_eV": 3.54, "element_as": "trigonal Te (space group P3_121)", "change_of_net_moment_muB": null}, "structure": {"origin_choice": 2, "cell": {"a": 3.731, "c": 10.238}, "sites": [["Hf", "2c", 0.25, 0.25, 0.2075], ["Ge", "2a", 0.75, 0.25, 0], ["Te", "2c", 0.25, 0.25, 0.6617]], "relaxed_in": "r²SCAN", "starting_structure": "a measured one from the Crystallography Open Database"}, "ground_state": {"method": "r²SCAN", "program": "dft", "energy_above_hull_meV_per_atom": 0, "magnetic_order": "none"}, "notes_on_the_results": {"notes": ["Relaxing moves the nearest atoms: 4 Hf by 0.03 Å outwards.", "A learned potential (PET-OMat) gave DFT its first guess, and found no other low minimum by pushing the atoms around this vacancy.", "The remaining notes are on the crystal's structure and ground state.", "The crystal's relaxation moved far from the starting structure.", "Its volume ends 12% larger and its cell's c ends 20% longer than in the measured structure from which it began, which is beyond the usual error."]}, "run_times": {"this_property": ["The learned potential PET-OMat, relaxations of a supercell with a vacancy (47 atoms, 1 defect position): 29 s on 16 vCPUs (AMD EPYC).", "r²SCAN relaxation in a fixed cell, 2 runs (16 k-points): 32 s (48 atoms, 4 steps) and 36 s (47 atoms, 5 steps) on 16 vCPUs (AMD EPYC).", "r²SCAN single point, 3 runs: from 10 s (6 atoms, 128 k-points) to 73 s (47 atoms, 16 k-points) on 4 vCPUs (AMD EPYC), summing to 1.9 min.", "r²SCAN single point (47 atoms, 147 k-points): 89 s on 16 vCPUs (AMD EPYC).", "Together these used 57 vCPU-minutes.", "Its runs, timed or not, include those on the perfect crystal, but not any shared ones behind its element's energy."]}}